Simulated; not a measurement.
{"formula": "AgPdAs2O7", "space_group": "C2", "property": "Bader charges", "method": {"name": "r²SCAN, with Bader's analysis of the density", "program": "our DFT code", "known_error": "In our tests on over 100 crystals, our DFT code's and VASP's mean charges of an element differed by 0.01 e in the median, and by about 0.3 e at most, in perchlorates, where our DFT code's match a calculation with all the electrons."}, "notes": ["Sites are numbered by element in the order of the structure's list, and are given only where an element's atoms differ by 0.05 e or more.", "A Bader charge is not an oxidation state: in a salt it's usually smaller, and in an alloy it also counts how the atoms share the space.", "Our own script averages the atoms' charges, and gives any maximum of the density on a bond between two like atoms of a non-metal or metalloid to those atoms.", "The remaining notes are on the crystal's structure and ground state.", "r²SCAN can choose the wrong magnetic order, or give one to a crystal that really has none."], "caution": "The crystal's structure or ground state is in some doubt; see the notes after the results.", "structure": {"cell": {"a": 6.909, "b": 8.795, "c": 4.739, "beta": 98.82}, "sites": [["Ag", "2a", 0, 0, 0], ["Pd", "2a", 0, 0.6092, 0], ["As", "4c", 0.222, 0.272, 0.417], ["O", "2b", 0, 0.1992, 0.5], ["O", "4c", 0.1263, 0.7872, 0.2697], ["O", "4c", 0.1935, 0.4344, 0.2375], ["O", "4c", 0.2256, 0.6163, 0.7777]], "relaxed_in": "r²SCAN", "starting_structure": "a calculated one from the Open Quantum Materials Database"}, "values": {"mean_charges_e": {"Ag": 0.84, "Pd": 1.4, "As": 2.79, "O": -1.12}, "charges_of_unlike_sites_e": {"O1": -1.23, "O2": -1.11, "O3": -1.13, "O4": -1.06}, "mean_basin_volumes_Å3": {"Ag": 17.1, "Pd": 13.1, "As": 8.0, "O": 13.7}}, "ground_state": {"method": "r²SCAN", "program": "our DFT code", "energy_above_hull_meV_per_atom": 60, "magnetic_order": "antiferromagnetic"}, "notes_on_the_results": {"notes": ["The remaining notes are on the crystal's structure and ground state.", "Without a U, the gap in r²SCAN of a compound with moments on an open d shell can be several times too narrow."]}, "run_times": {"this_property": ["Our DFT code, r²SCAN single point with Bader charges (22 atoms, 360 k-points, spin-polarised): 2.9 min on 16 vCPUs (AMD EPYC)."]}}